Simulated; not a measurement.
{"series": "The ions of Ru(allyl)(CO)ₙ, in the gas", "what_changes": "the number of CO ligands, n", "about": "These values are gathered from the members' own records, and the series may have further members that aren't given here. A pair of members is compared in the methods that have both. The methods disagree on it if two put it in opposite orders, each by more than any stated margin, and it's otherwise too close to tell if one is within that margin. Signs are counted likewise. A percentage is null where the mean size is within the margin. Agreement between methods doesn't show that they're right.", "quantities": [{"quantity": "the vertical ionisation energy, in eV", "methods_and_checks": ["Single points in PySCF, in a triple-zeta basis with diffuse functions (quadruple zeta for CCSD(T)), on ωB97X-D3(BJ) structures, with a shared spin–orbit shift and, unless the value is vertical, zero-point energy. A member may never have been made. The check that follows covers only the members that are marked as within it. On 24 measured vertical ionisation energies of transition metals' compounds (d⁰ and d¹⁰ halides and oxides, metallocenes and two carbonyls), ωB97M-V is off by a mean of 0.22 eV (2.3%), which passes the limit of 5% that was set beforehand, as do its trends."], "members": [{"member": "Ru(allyl)", "ωB97M-V": 6.62, "PBE0-D3(BJ)": 6.57, "r²SCAN-D4": 6.58, "B2GP-PLYP-D3(BJ)": 6.71, "CCSD(T)": 6.68}, {"member": "Ru(allyl)(CO)", "ωB97M-V": 7.55, "PBE0-D3(BJ)": 7.58, "r²SCAN-D4": 7.68, "B2GP-PLYP-D3(BJ)": 7.76, "CCSD(T)": 7.64}, {"member": "Ru(allyl)(CO)2", "ωB97M-V": 8.35, "PBE0-D3(BJ)": 8.44, "r²SCAN-D4": 8.56, "B2GP-PLYP-D3(BJ)": 8.61, "CCSD(T)": 8.45}, {"member": "Ru(allyl)(CO)3", "ωB97M-V": 7.27, "PBE0-D3(BJ)": 7.42, "r²SCAN-D4": 7.49, "B2GP-PLYP-D3(BJ)": 7.49}], "agreement": {"margin": 0.05, "all methods": {"on_each_member's_sign": {"agree": 4, "disagree": 0}, "on_each_pair's_order": {"agree": 6, "disagree": 0}}, "PBE0-D3(BJ) against ωB97M-V": {"on_each_member's_sign": {"agree": 4, "disagree": 0}, "on_each_pair's_order": {"agree": 6, "disagree": 0}, "mean_difference": 0.055, "mean_absolute_difference_as_percent_of_the_mean_size": 1.1, "mean_absolute_difference_in_changes_between_members_as_percent_of_their_mean_size": 12.1}, "r²SCAN-D4 against ωB97M-V": {"on_each_member's_sign": {"agree": 4, "disagree": 0}, "on_each_pair's_order": {"agree": 6, "disagree": 0}, "mean_difference": 0.13, "mean_absolute_difference_as_percent_of_the_mean_size": 2.0, "mean_absolute_difference_in_changes_between_members_as_percent_of_their_mean_size": 15.7}, "B2GP-PLYP-D3(BJ) against ωB97M-V": {"on_each_member's_sign": {"agree": 4, "disagree": 0}, "on_each_pair's_order": {"agree": 6, "disagree": 0}, "mean_difference": 0.195, "mean_absolute_difference_as_percent_of_the_mean_size": 2.6, "mean_absolute_difference_in_changes_between_members_as_percent_of_their_mean_size": 9.5}, "CCSD(T) against ωB97M-V": {"on_each_member's_sign": {"agree": 3, "disagree": 0}, "on_each_pair's_order": {"agree": 3, "disagree": 0}, "mean_difference": 0.0833, "mean_absolute_difference_as_percent_of_the_mean_size": 1.1, "mean_absolute_difference_in_changes_between_members_as_percent_of_their_mean_size": 2.3}}}, {"quantity": "the adiabatic ionisation energy, in eV", "methods_and_checks": ["Single points in PySCF, in a triple-zeta basis with diffuse functions (quadruple zeta for CCSD(T)), on ωB97X-D3(BJ) structures, with a shared spin–orbit shift and, unless the value is vertical, zero-point energy. A member may never have been made. Each ion has the lowest form that any start reached. Other isomers weren't searched for, and may lie lower. The check that follows covers only the members that are marked as within it. On 23 measured adiabatic ionisation energies of transition metals' compounds (small oxides, carbonyls, Cp compounds and three monofluorides), ωB97M-V is off by a mean of 0.22 eV (2.9%), which passes the limit of 5% that was set beforehand, as do its trends."], "members": [{"member": "Ru(allyl)", "ωB97M-V": 6.49, "PBE0-D3(BJ)": 6.49, "r²SCAN-D4": 6.52, "B2GP-PLYP-D3(BJ)": 6.63, "CCSD(T)": 6.6}, {"member": "Ru(allyl)(CO)", "ωB97M-V": 6.96, "PBE0-D3(BJ)": 7.02, "r²SCAN-D4": 7.01, "B2GP-PLYP-D3(BJ)": 6.96, "CCSD(T)": 6.92}, {"member": "Ru(allyl)(CO)2", "ωB97M-V": 7.23, "PBE0-D3(BJ)": 7.31, "r²SCAN-D4": 7.33, "B2GP-PLYP-D3(BJ)": 7.26, "CCSD(T)": 7.2}, {"member": "Ru(allyl)(CO)3", "ωB97M-V": 6.64, "PBE0-D3(BJ)": 6.8, "r²SCAN-D4": 6.92, "B2GP-PLYP-D3(BJ)": 6.86}], "agreement": {"margin": 0.05, "all methods": {"on_each_member's_sign": {"agree": 4, "disagree": 0}, "on_each_pair's_order": {"agree": 6, "disagree": 0}}, "PBE0-D3(BJ) against ωB97M-V": {"on_each_member's_sign": {"agree": 4, "disagree": 0}, "on_each_pair's_order": {"agree": 6, "disagree": 0}, "mean_difference": 0.075, "mean_absolute_difference_as_percent_of_the_mean_size": 1.1, "mean_absolute_difference_in_changes_between_members_as_percent_of_their_mean_size": 19.7}, "r²SCAN-D4 against ωB97M-V": {"on_each_member's_sign": {"agree": 4, "disagree": 0}, "on_each_pair's_order": {"agree": 6, "disagree": 0}, "mean_difference": 0.115, "mean_absolute_difference_as_percent_of_the_mean_size": 1.7, "mean_absolute_difference_in_changes_between_members_as_percent_of_their_mean_size": 31.5}, "B2GP-PLYP-D3(BJ) against ωB97M-V": {"on_each_member's_sign": {"agree": 4, "disagree": 0}, "on_each_pair's_order": {"agree": 6, "disagree": 0}, "mean_difference": 0.0975, "mean_absolute_difference_as_percent_of_the_mean_size": 1.4, "mean_absolute_difference_in_changes_between_members_as_percent_of_their_mean_size": 30.3}, "CCSD(T) against ωB97M-V": {"on_each_member's_sign": {"agree": 3, "disagree": 0}, "on_each_pair's_order": {"agree": 3, "disagree": 0}, "mean_difference": 0.0133, "mean_absolute_difference_as_percent_of_the_mean_size": 0.9, "mean_absolute_difference_in_changes_between_members_as_percent_of_their_mean_size": 20.3}}}, {"quantity": "the adiabatic electron affinity, in eV", "methods_and_checks": ["Single points in PySCF, in a triple-zeta basis with diffuse functions (quadruple zeta for CCSD(T)), on ωB97X-D3(BJ) structures, with a shared spin–orbit shift and, unless the value is vertical, zero-point energy. A member may never have been made. Each ion has the lowest form that any start reached. Other isomers weren't searched for, and may lie lower. The check that follows covers only the members that are marked as within it. On 36 measured adiabatic electron affinities of transition metals' compounds (mostly oxides and carbonyls, with only two halides), ωB97M-V is off by a mean of 0.20 eV (9.8%), which passes the limit of 12% that was set beforehand, as do its trends."], "members": [{"member": "Ru(allyl)", "note": "The triplet of Ru(allyl)⁻ lies too close to its singlet to be sure of its spin. In ωB97M-V, Ru(allyl)⁻ is a mixture of spins (⟨S²⟩ is 0.88, against 0.00 for a pure singlet), and no energy is corrected for that. Its own record has more doubts.", "ωB97M-V": 0.3, "PBE0-D3(BJ)": 0.39, "r²SCAN-D4": 0.5, "B2GP-PLYP-D3(BJ)": 0.35, "CCSD(T)": 0.48}, {"member": "Ru(allyl)(CO)", "note": "ωB97M-V is 0.44 eV from CCSD(T) for this value, so the main value is unsure. The triplet of Ru(allyl)(CO)⁻ lies too close to its singlet to be sure of its spin.", "ωB97M-V": 0.83, "PBE0-D3(BJ)": 0.94, "r²SCAN-D4": 1.08, "B2GP-PLYP-D3(BJ)": 1.42, "CCSD(T)": 1.27}, {"member": "Ru(allyl)(CO)2", "note": "ωB97M-V is 0.41 eV from CCSD(T) for this value, so the main value is unsure.", "ωB97M-V": 1.54, "PBE0-D3(BJ)": 1.67, "r²SCAN-D4": 1.82, "B2GP-PLYP-D3(BJ)": 2.19, "CCSD(T)": 1.95}, {"member": "Ru(allyl)(CO)3", "ωB97M-V": 1.9, "PBE0-D3(BJ)": 2.03, "r²SCAN-D4": 2.13, "B2GP-PLYP-D3(BJ)": 2.35}], "agreement": {"margin": 0.05, "all methods": {"on_each_member's_sign": {"agree": 4, "disagree": 0}, "on_each_pair's_order": {"agree": 6, "disagree": 0}}, "PBE0-D3(BJ) against ωB97M-V": {"on_each_member's_sign": {"agree": 4, "disagree": 0}, "on_each_pair's_order": {"agree": 6, "disagree": 0}, "mean_difference": 0.115, "mean_absolute_difference_as_percent_of_the_mean_size": 10.1, "mean_absolute_difference_in_changes_between_members_as_percent_of_their_mean_size": 2.5}, "r²SCAN-D4 against ωB97M-V": {"on_each_member's_sign": {"agree": 4, "disagree": 0}, "on_each_pair's_order": {"agree": 6, "disagree": 0}, "mean_difference": 0.24, "mean_absolute_difference_as_percent_of_the_mean_size": 21.0, "mean_absolute_difference_in_changes_between_members_as_percent_of_their_mean_size": 4.7}, "B2GP-PLYP-D3(BJ) against ωB97M-V": {"on_each_member's_sign": {"agree": 4, "disagree": 0}, "on_each_pair's_order": {"agree": 6, "disagree": 0}, "mean_difference": 0.435, "mean_absolute_difference_as_percent_of_the_mean_size": 38.1, "mean_absolute_difference_in_changes_between_members_as_percent_of_their_mean_size": 35.2}, "CCSD(T) against ωB97M-V": {"on_each_member's_sign": {"agree": 3, "disagree": 0}, "on_each_pair's_order": {"agree": 3, "disagree": 0}, "mean_difference": 0.343, "mean_absolute_difference_as_percent_of_the_mean_size": 38.6, "mean_absolute_difference_in_changes_between_members_as_percent_of_their_mean_size": 21.0}}}, {"quantity": "the peak of the total cross section for ionisation by electrons, in Å²", "methods_and_checks": ["The binary-encounter-Bethe (BEB) model, on PySCF's Hartree–Fock orbitals with its threshold moved to DFT's ionisation energy, or on G₀W₀'s levels from ωB97X-D3(BJ). Both have core potentials beyond Ne. On 1 measured peak cross section of a transition metal's compound, BEB on Hartree–Fock's levels is off by 0.30 Å² (2.0%), but that is too few to judge."], "members": [{"member": "Ru(allyl)", "BEB on Hartree–Fock's levels": 15.0, "BEB on G₀W₀'s levels": 17.7}, {"member": "Ru(allyl)(CO)", "BEB on Hartree–Fock's levels": 15.9, "BEB on G₀W₀'s levels": 18.8}, {"member": "Ru(allyl)(CO)2", "BEB on Hartree–Fock's levels": 17.8, "BEB on G₀W₀'s levels": 20.7}, {"member": "Ru(allyl)(CO)3", "BEB on Hartree–Fock's levels": 19.5, "BEB on G₀W₀'s levels": 23.2}], "agreement": {"BEB on G₀W₀'s levels against BEB on Hartree–Fock's levels": {"on_each_member's_sign": {"agree": 4, "disagree": 0}, "on_each_pair's_order": {"agree": 6, "disagree": 0}, "mean_difference": 3.05, "mean_absolute_difference_as_percent_of_the_mean_size": 17.9, "mean_absolute_difference_in_changes_between_members_as_percent_of_their_mean_size": 19.5}}}, {"quantity": "the mean static electronic polarisability, in Å³", "methods_and_checks": ["ωB97M-V without its VV10 term, in PySCF, with all electrons in x2c-TZVPPall and diffuse functions. The polarisability is the electronic part alone, from the dipole in small static fields. The check that follows covers only the members that are marked as within it. On 16 measured polarisabilities (of hydrides, halides, three metallocenes and OsO4), ωB97M-V is off by a mean of 0.31 Å³ (3.6%), which passes the limit of 6% that was set beforehand, as do its trends."], "members": [{"member": "Ru(allyl)", "ωB97M-V": 10.6}, {"member": "Ru(allyl)(CO)", "ωB97M-V": 13.2}, {"member": "Ru(allyl)(CO)2", "ωB97M-V": 15.3}, {"member": "Ru(allyl)(CO)3", "ωB97M-V": 17.6}]}]}